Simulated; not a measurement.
{"formula": "RbNdMo2O8", "space_group": "Pbcn", "property": "point defect", "of": {"defect": "Nd on Rb's site"}, "method": {"name": "r²SCAN supercell at one k-point, searched from several starting structures in PBEsol, corrected for its size, and set against HSE06's band edges, with the 4f electrons of Nd held in the core, as many as Nd³⁺ has", "program": "VASP 6.6.1, with our DFT code for the band edges and the permittivity, and pydefect 0.10.1 for the correction", "known_error": "This sort of defect wasn't checked systematically, but donors' levels deeper than 0.1 eV were 0.4 eV from measured ones on average, and anion vacancies' 0.6 eV; any level at which the 4f shell of Nd gains or loses an electron is missing, and so is any charge that needs one; formation energies were 0.5 eV off for Schottky and Frenkel pairs, nearly all in halides, and a like calculation of neutral oxygen vacancies was 0.8 eV off."}, "notes": ["Aligned by the mean electrostatic potential, HSE06's valence-band top lies 0.70 eV below r²SCAN's, and its conduction-band bottom 0.36 eV above r²SCAN's, whose gap is 4.07 eV with the supercell's settings. The 4f electrons of Nd are held in the core, so any band edge, level or trapping that they would bring is left out. Unless it is said below, a deep level stays put while those edges move, so its depth changes by that edge's shift.", "Each charge's spin was chosen at a k-point that splits degenerate levels, and in PBEsol unless another came close there, so a higher one may be the true one. Only the nearest neighbours are listed, so longer bonds may be left out. In such a compound of Mo, HSE06's gap may be too wide as well as too narrow, and the levels' depths err with it. The edges' error also passes into the formation energies of charged states, and of those with a shallow or localised carrier.", "The remaining notes are on the crystal's structure and ground state.", "Nd is calculated as trivalent, with its 4f electrons held in the core, so their moment and levels are left out. Its PAW file is pslibrary's, regenerated with an added f projector that was set by agreement with VASP.", "The gap in r²SCAN is usually too narrow, but the 4f levels that are left out, above all Pr's and Tb's, can really lie inside a wide gap, and make the real one narrower still."], "caution": "Some of these results are doubtful; see the notes after them.", "structure": {"cell": {"a": 5.184, "b": 19.056, "c": 8.261}, "sites": [["Rb", "4c", 0, 0.2299, 0.25], ["Nd", "4c", 0, 0.9933, 0.25], ["Mo", "8d", 0.0197, 0.3995, 0.5158], ["O", "8d", 0.1034, 0.3156, 0.9748], ["O", "8d", 0.2348, 0.4091, 0.683], ["O", "8d", 0.2205, 0.4015, 0.3431], ["O", "8d", 0.2452, 0.4629, 0.0011]], "relaxed_in": "r²SCAN", "starting_structure": "a measured one from the Crystallography Open Database"}, "values": {"host_band_gap_eV": 5.13, "stable_charges": null, "transition_levels": [{"charges": "+2/+1", "above_valence_band_eV": 4.28, "below_conduction_band_eV": 0.85}], "formation_energy_with_fermi_level_at_valence_band_top_eV": {"+2": -6.22, "+1": -1.94}, "formation_energy_with_fermi_level_in_mid_gap_eV": -1.09, "growth_for_these_energies": {"favours_the_defect": "most", "chemical_potentials_from_elements_at_0_K_eV": {"Nd": -5.61, "Rb": -2.59}, "in_equilibrium_with": ["solid MoO₂ from the Materials Project", "solid Nd₂MoO₆ from the Materials Project"]}, "opposite_growth": {"chemical_potentials_from_elements_at_0_K_eV": {"Nd": -8.74, "Rb": -3.06}, "in_equilibrium_with": ["O₂ gas at 1000 K and 1 bar", "solid Rb₂Mo₂O₇ from the Materials Project"], "adds_to_formation_energy_eV": 2.66}, "unpaired_electrons_outside_4f_shells": {"+2": 0, "+1": 1}, "capture_of_a_carrier": {"charge_before": 1, "captures": "hole", "zero_phonon_line_eV": 4.28, "relaxation_energy_eV": 0.57, "mean_phonon_energy_meV": 76, "huang_rhys_factor": 7.6, "classical_barrier_to_nonradiative_capture_eV": 6.0, "emission_peak_if_radiative_eV": 3.71, "emission_width_at_300_K_eV": 0.52}}, "ground_state": {"method": "r²SCAN", "program": "our DFT code", "energy_above_hull_meV_per_atom": 0, "magnetic_order_without_4f_moments": "none"}, "notes_on_the_results": {"notes": ["Charges from +2 to −4 were calculated, in a supercell of 96 atoms whose images lie 9.8 Å apart. There, at one mean-value k-point, away from Γ, VASP relaxed 33 defect structures with PBEsol, and then, with r²SCAN, the best at each charge that the defect held. A relaxation stops, often at its first step in the second functional, once it is predicted to gain under 4 meV more in the first or 8 meV in the second, and that gain is counted. One that runs out of steps may have up to 50 meV left. The size correction (after Kumagai and Oba) uses a static permittivity taken as 6.3 to 10.4 by axis. In our DFT code's perturbation theory with r²SCAN a polar vibration is too near zero in frequency to fix the permittivity, and that vibration is taken as real and very soft.", "At a charge of −3 the electron has a wide orbital made of the band's own states, so that electron's energy is counted from the conduction-band bottom, and moves with it from r²SCAN to HSE06.", "At a charge of +2, it has 6 O at 2.39 to 2.48 Å, where Rb had 6 O at 2.85 to 3.04 Å. At a charge of +1, with one unpaired electron and 79% of the atoms' spin on four Mo, it has 6 O at 2.40 to 2.45 Å, where Rb had 6 O at 2.85 to 3.04 Å, and lies 0.3 Å off the site. At a charge of −1, with three unpaired electrons and 82% of the atoms' spin on six Mo, it has 6 O at 2.41 to 2.44 Å, where Rb had 6 O at 2.85 to 3.04 Å. At a charge of −3, with three unpaired electrons and 83% of the atoms' spin on five Mo, it has 5 O at 2.30 to 2.55 Å, where Rb had 6 O at 2.85 to 3.04 Å (of which 3 O are now 3.50 to 4.16 Å away), and lies 1.2 Å off the site, and 3 O atoms have moved 0.6 to 0.7 Å off their sites.", "At a charge of +1 the defect can capture a hole from the valence-band top, which frees 4.28 eV. The atoms then move, by 2.0 amu^½ Å in mass-weighted distance, and give 0.57 eV to phonons, so the emission peaks at 3.71 eV. Of that relaxation, 0.28 eV is the correction for the cell's size, mostly for the ions' polarisation beyond it. The motion and its forces are only those within the cell. By the forces that set off that motion, the phonons' mean energy is 76 meV, and so the Huang–Rhys factor is 7.6. That makes the band 0.49 eV wide at half its height in the cold, and 0.52 eV at 300 K. The two states' parabolas cross 6.0 eV up, which is the classical barrier to capture without light. Any error in HSE06's gap passes into these energies. Stiff modes rule the phonons' mean energy, so the Huang–Rhys factor is a lower bound. This isn't the light of a transition within Nd's own d or f shells, which wasn't calculated. The hole is taken from its band's edge, though by this method it first traps itself in this crystal, by 0.89 eV, which would lower the zero-phonon line by as much. In our tests in GaN, this method's emission peaks were 0.15 to 0.9 eV too low.", "At a charge of −1, but for the move of the conduction-band bottom to HSE06's, electrons are bound hardly more deeply than in the perfect crystal, if at all, and may lie on the host. So that charge isn't counted. The charge −2 may be stable, since it gives way only to a state with a further electron in a wide orbital, which so small a cell favours. So its energy and levels aren't settled. Whether a charge more negative than +1 is stable isn't known, since that turns on an energy that this method can't give.", "These numbers aren't settled, and are only for information. The charges that came out stable are +2, +1, −1 and −3. With the Fermi level at the valence-band top, the formation energy came out at 2.55 eV at a charge of 0, 7.03 eV at −1, 12.69 eV at −2, 16.96 eV at −3 and 22.60 eV at −4. Counted from the valence-band top, the runs put the level (+1/−1) at 4.49 eV and the level (−1/−3) at 4.96 eV.", "O₂ is taken as no richer than at 1000 K and 1 bar, and all else is at 0 K. With the Fermi level less than 3.11 eV above the valence-band top its energy is below zero, so it would form until it had pushed the Fermi level back."]}, "run_times": {"this_property": ["Our DFT code, r²SCAN single point (48 atoms, 12 k-points): 31 s on 4 vCPUs (AMD EPYC).", "Our DFT code, HSE06 single point with band energies (48 atoms, 8 k-points, bands at 1 k-point): 2.8 min on 32 vCPUs (AMD EPYC).", "Our DFT code, r²SCAN single point with band energies (48 atoms, 24 k-points, bands at 4 k-points): 17 s on 16 vCPUs (AMD EPYC).", "Our DFT code, r²SCAN DFPT Γ-point phonons, permittivity and Born charges with their ground state (48 atoms, 12 k-points): 29 min on 16 vCPUs (AMD EPYC).", "pydefect, finite-size charge corrections, 35 runs: 2 to 4 s each on 4 vCPUs, summing to 1.7 min.", "Its runs, timed or not, include those on the perfect crystal, and any on an element, but not those behind its hull of competing phases."]}}